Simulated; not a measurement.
{"formula": "RbCo2Se2", "space_group": "I4/mmm", "property": "magnetic ordering temperature, exchange couplings and magnons", "method": {"name": "r²SCAN fit to collinear orders' energies, with a classical Monte Carlo", "program": "The DFT code and UppASD 6.0.2", "known_error": "On insulators in our tests, it came within a quarter of the measured ordering temperature for 8 of 17, and was mostly too high."}, "notes": ["Those differ slightly, which adds to the error of any difference between the runs, and can by itself fail a check.", "These values belong to the calculated collinear order, which may well not be the real one, and another order would have others.", "The couplings are from the energies of collinear orders, with the relaxed crystal held. 13 runs were made, in cells of up to 20 atoms. The k-meshes have 48 to 243 points. The order's distortion, which is averaged out of the structure, is left out of these runs too. It lowers the calculated order, so the model can understate that order's stability and its ordering temperature.", "The Curie–Weiss temperature is much rougher than an ordering temperature, and can have the wrong sign where couplings compete.", "With the same couplings, quantum spins S would have mean-field and Curie–Weiss temperatures (S + 1)/S times as large as these classical ones.", "The remaining notes are on the crystal's structure and ground state.", "r²SCAN's large moments can open a gap in a chalcogenide or pnictide of Fe, Co or Ni that is really a metal, as FeSe is, though a real gap may also be over twice as wide.", "r²SCAN can choose the wrong magnetic order, or give one to a crystal that really has none.", "r²SCAN puts the magnetic metals Cr, Fe and Co too low in energy beside many of their compounds, so this crystal's energy above the hull may be too high."], "caution": "Some of these results are doubtful; see the notes after them.", "values": {"neel_temperature_K": null}, "structure": {"cell": {"a": 3.851, "c": 14.806}, "sites": [["Rb", "2a", 0, 0, 0], ["Co", "4d", 0, 0.5, 0.25], ["Se", "4e", 0, 0, 0.3517]], "relaxed_in": "r²SCAN", "starting_structure": "a calculated one from the Materials Project"}, "measured": ["The measured magnetic order is ferromagnetic, at 2 K, by magnetisation measurements, on a single crystal (Huang et al., arXiv:2103.06528, 2021).", "A real order can be non-collinear, or repeat over a longer distance than any of the few arrangements that are calculated."], "ground_state": {"method": "r²SCAN", "program": "dft", "energy_above_hull_meV_per_atom": 55, "magnetic_order": "antiferromagnetic"}, "notes_on_the_results": {"notes": ["The fit is too poor for any of the figures below to be given as a value. Such a misfit comes from couplings of more than two spins, from orbitals that are filled differently in different orders, or from longer couplings than could be fitted.", "They are fitted to E = −Σ J e·e over pairs of unit vectors, so a positive J favours parallel spins. There are 5 couplings, out to 7.4 Å, which take in those of longer bonds. Of the couplings, 3 are too small to tell from none, and taken as none. The fit misses the energies by 17 meV per spin, where those energies span 250 meV per spin. The spins are Co 2.5 μB, by the orders' net moments.", "The chief couplings in meV, each with the first atom's number of such neighbours and how their spins lie: Co–Co +56.8 (4 at 2.72 Å, 25% opposed), −13.0 (4 at 5.45 Å, half opposed).", "All of one atom's couplings add up to: Co +114 meV. In such a sum each counts as positive where it favours this order. In the model, parallel spins lie 31 meV per spin below this order, with the structure held.", "Cooled in UppASD, the model ends in a spiral or canted state, 31 meV per spin below this order. That gain is 35.2% of the cooled state's energy. In that state the Co–Co pairs at 2.72 Å that are opposed in this order have a mean cosine of +1.00, and the Co–Co pairs at 5.45 Å that are opposed in this order have a mean cosine of +1.00. The gain is under twice what the fit misses its own energies by, so it doesn't show which state is really lower.", "In a classical Monte Carlo (UppASD) the cooled state orders at 106 K, against 679 K in mean field. That state isn't the collinear order that was calculated. In one direction its order has next to no stiffness, since its layers or chains are hardly coupled or since couplings cancel, and a lone layer or chain of such spins never quite orders. So the Monte Carlo's figure is only an estimate: the temperature at which the order spreads across the finite sample that was simulated, or across one of its layers. Whether and where the real crystal orders would depend on its anisotropy and on quantum fluctuations, which are left out. The Curie–Weiss temperature is +679 K.", "The remaining notes are on the crystal's structure and ground state.", "In its magnetic order, a distortion strains the crystal by up to 0.4% and shifts atoms by up to 0.09 Å, which is averaged out in the structure that is given."]}, "run_times": {"this_property": ["r²SCAN single point, 11 runs (spin-polarised): from 12 s (5 atoms, 243 k-points) to 39 s (20 atoms, 48 k-points) on 4 vCPUs (AMD EPYC), summing to 4.2 min.", "r²SCAN single point, 2 runs (10 atoms, 120 k-points, spin-polarised): 28 s each on 4 vCPUs (AMD EPYC).", "UppASD, classical Heisenberg Monte Carlo temperature scan with the model's ground state (8 spins and 32 couplings per cell, supercells of some thousands of spins): 2.5 min on 16 vCPUs (Intel Xeon).", "Together these used 61 vCPU-minutes."]}}